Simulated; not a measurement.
{"formula": "SrPdAgSb2", "space_group": "P4/nmm", "property": "electric field gradients and quadrupole couplings", "method": {"name": "r²SCAN", "program": "dft", "known_error": "In our tests on 74 crystals, 83 quadrupole couplings of various elements lay typically 10% from the measured ones, and within 25% four times in five, though small ones can be far off."}, "notes": ["Spin–orbit coupling is left out, which can move the gradients at and beside Sb. In our tests it moved some heavy elements' by next to nothing, and Bi's in Bi₂Se₃ by over half."], "caution": "Some of these results are doubtful; see the notes after them.", "structure": {"origin_choice": 2, "cell": {"a": 4.687, "c": 11.224}, "sites": [["Sr", "2c", 0.25, 0.25, 0.2526], ["Pd", "2c", 0.25, 0.25, 0.6201], ["Ag", "2a", 0.75, 0.25, 0], ["Sb", "2b", 0.75, 0.25, 0.5], ["Sb", "2c", 0.25, 0.25, 0.8555]], "relaxed_in": "r²SCAN", "starting_structure": "a calculated one from the Open Quantum Materials Database"}, "values": {"sites": null}, "ground_state": {"method": "r²SCAN", "program": "dft", "energy_above_hull_meV_per_atom": 6, "magnetic_order": "none"}, "notes_on_the_results": {"notes": ["The gradients are for atoms at rest. Vzz is the tensor's principal value of largest size, in 10²¹ V/m², and η its asymmetry. C_Q is the size of eQVzz/h, for ¹²¹Sb, which has spin 5/2 and Q = −543 mb (Stone, IAEA, INDC(NDS)-0833, 2021). A site's number counts its element's sites in the structure's order. None is given as a value, since a gradient at Sb didn't settle.", "At Sb1, Vzz = −21.5 along c and η = 0, so ¹²¹Sb has C_Q = 282 MHz and its highest NQR line at 84.6 MHz.", "The gradient at Sb2 didn't settle, since its Vzz of about +0.26 changes by 0.27 on a coarser mesh of k-points.", "By Löwdin's projections, Sb1's p orbital along the axis of Vzz holds 1.29 electrons, and the two across it 1.04 each on average. These counts move charge from anions to cations, so they compare only between sites with like neighbours, and to about 0.03 electron. In our tests such counts followed large changes of a gradient, but not always those of about 10%.", "Vzz at other sites: Sr +2.39, Pd −3.50, Ag −1.31.", "At another element's site that isn't called unsure, a coarser mesh of k-points may change the gradient by up to a quarter, or by 0.04 × 10²¹ V/m² where it is small."]}, "run_times": {"this_property": ["r²SCAN single point with electric field gradients, 2 runs (10 atoms): 14 s (768 k-points) and 16 s (1,620 k-points) on 16 vCPUs (AMD EPYC).", "r²SCAN single point (10 atoms, 384 k-points): 26 s on 4 vCPUs (AMD EPYC).", "Together these used 9.7 vCPU-minutes."]}}